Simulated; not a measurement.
{"formula": "FePd6Au2", "space_group": "C2/m", "property": "magnetic ground state among collinear orders", "method": {"name": "r²SCAN", "program": "dft", "known_error": "On metals of V to Ni other than oxides and halides in our tests, it told rightly whether a magnet has a net moment or is an antiferromagnet in 82 of 96, made strong magnets' net moments 14% too large on average, and gave moments to 13 of 22 that have no magnetic order. Its competing phases and elements may have used any of our builds. Put on one zero, their energies agreed within 0.13 meV per atom in nine of ten, but about one magnetic run in fifty ended in another state."}, "notes": ["The moments are spins alone, and a site's is that within a sphere whose radius is about 0.4 of its atom's shortest bond.", "A label such as Pd1 counts that element's sites, in the structure's order.", "The values with spin–orbit coupling rest on a further run, with no atom moved and the spins started along c. All the others leave it out.", "Moments that are too large can reverse the polarisation's sign, as they do in iron.", "r²SCAN puts the magnetic metals Cr, Fe and Co too low in energy beside many of their compounds, so one that has been made can seem unstable, most of all where that element is among its competing phases.", "In our tests r²SCAN made most magnetic metals' net moments too large, a few by over half. A weak moment can be several times too large, and even a large one may not be real."], "caution": "Some of these results are doubtful; see the notes after them.", "values": {"magnetic_order": "ferromagnetic", "kind_of_order_is_decided_in_this_method": true, "net_moment_μB_per_formula_unit": 5.04, "magnetisation_T": 0.43, "site_moments_μB": {"Fe": 3.6, "Pd1": 0.24, "Pd2": 0.28, "Pd3": 0.22, "Au": 0.06}, "spin_polarisation_at_fermi_level_percent": -51, "with_spin_orbit": {"sizes_of_spin_moments_μB": {"Fe": 3.6, "Pd": 0.23}, "net_spin_moment_μB_per_formula_unit": 4.95}, "without_it_on_the_same_k_points": {"sizes_of_spin_moments_μB": {"Fe": 3.61, "Pd": 0.24}, "net_spin_moment_μB_per_formula_unit": 5.02}, "list_of_orders": [{"order": "parallel spins", "energy_meV_per_magnetic_atom": 0}, {"order": "spins opposed in none of the Fe–Fe pairs at 3.95 Å, none at 4.81 Å and half at 8.32 Å", "energy_meV_per_magnetic_atom": 10.8}, {"order": "spins opposed in none of the Fe–Fe pairs at 3.95 Å, none at 4.81 Å and all at 8.32 Å", "energy_meV_per_magnetic_atom": 21}, {"order": "spins opposed in none of the Fe–Fe pairs at 3.95 Å, all at 4.81 Å and none at 8.32 Å", "energy_meV_per_magnetic_atom": 66}, {"order": "spins opposed in all of the Fe–Fe pairs at 3.95 Å, half at 4.81 Å and all at 8.32 Å", "energy_meV_per_magnetic_atom": 103}]}, "structure": {"cell": {"a": 8.744, "b": 3.96, "c": 8.309, "beta": 107.43}, "sites": [["Fe", "2a", 0, 0, 0], ["Pd", "4i", 0.0005, 0, 0.6722], ["Pd", "4i", 0.3346, 0, 0.1074], ["Pd", "4i", 0.335, 0, 0.4446], ["Au", "4i", 0.3343, 0, 0.7793]], "relaxed_in": "r²SCAN", "starting_structure": "a calculated one from the Alexandria database"}, "ground_state": {"method": "r²SCAN", "program": "dft", "energy_above_hull_meV_per_atom": 19}, "notes_on_the_results": {"notes": ["By their coarse meshes of k-points, the list's energies can be several meV off.", "The polarisation is averaged over about 0.1 eV, and is negative since it favours the minority spin.", "This is the lowest state found from nine collinear starts. The list's distances and energies, per Fe, are from rougher runs with fewer k-points, on the structure relaxed from parallel spins. With the two compared states relaxed and with the full k-points, the best other state of short period (spins opposed in none of the pairs at 3.95 Å, none at 4.81 Å and all at 8.32 Å) lies 18.0 meV per Fe higher. An order that turns over less often, as with two layers up and two down, or unevenly, as with one spin in four, lies closer to parallel spins, at +9.0 meV per Fe with the full k-points, but isn't counted as the best other state. The list leaves out further states, from +80 up."]}}